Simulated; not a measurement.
{"formula": "Ba2Ag5Ga3", "space_group": "P-4m2", "property": "relaxed structure and formation energy", "method": {"name": "r²SCAN", "program": "dft", "known_error": "On alloys and other crystals with few anions or none in our tests, it missed measured formation enthalpies by 0.05 eV per atom and volumes by 1.5% on average. Its competing phases and elements may have used any of our builds. Put on one zero, their energies agreed within 0.13 meV per atom in nine of ten, but about one magnetic run in fifty ended in another state."}, "notes": ["A learned potential took the relaxation's first steps, and DFT finished it. No distortion of lower symmetry was looked for, except any that an order of spins or orbitals brings, so the crystal may be unstable against one.", "The hull is built from a list of measured and predicted phases of these elements, in the same method. Most of those were relaxed by a learned potential and then loosely by DFT, which in a few left the potential's cell as it was.", "In our tests the cohesive energies of 22 transition metals missed by 0.4 eV per atom on average, and a compound carries its elements' errors in proportion.", "The states at the Fermi level are averaged over about 0.1 eV.", "A label such as Ag1 counts that element's sites, in the structure's order.", "The formation energy is relative to bcc Ba, fcc Ag and α-Ga.", "Our list of phases has no other structure of this formula, so none was compared."], "structure": {"cell": {"a": 4.566, "c": 11.342}, "sites": [["Ba", "2g", 0, 0.5, 0.2532], ["Ag", "1a", 0, 0, 0], ["Ag", "1b", 0.5, 0.5, 0], ["Ag", "1c", 0.5, 0.5, 0.5], ["Ag", "2g", 0, 0.5, 0.8572], ["Ga", "1d", 0, 0, 0.5], ["Ga", "2g", 0, 0.5, 0.6231]], "relaxed_in": "r²SCAN", "before_relaxation": {"source": "a calculated one from the Alexandria database", "space_group": "P-4m2", "cell": {"a": 4.61, "c": 11.498}, "sites": [["Ba", "2g", 0, 0.5, 0.2557], ["Ag", "1a", 0, 0, 0], ["Ag", "1b", 0.5, 0.5, 0], ["Ag", "1c", 0.5, 0.5, 0.5], ["Ag", "2g", 0, 0.5, 0.8549], ["Ga", "1d", 0, 0, 0.5], ["Ga", "2g", 0, 0.5, 0.6224]]}}, "values": {"formation_energy_eV_per_atom": -0.29, "energy_above_hull_meV_per_atom": 24, "cohesive_energy_eV_per_atom": 2.98, "band_gap_eV": 0.0, "states_at_fermi_level_per_eV_per_atom": 0.39, "unenhanced_sommerfeld_coefficient_mJ_per_K2_per_mol_of_atoms": 0.91, "density_g_per_cm3": 7.18, "volume_Å3_per_atom": 23.65, "magnetic_order": "none", "dimensions_of_bonding": 3, "is_polar": false, "nearest_neighbours_Å": {"Ag–Ga": 2.66, "Ga–Ga": 2.68, "Ag–Ag": 2.8, "Ba–Ag": 3.46}, "neighbours": {"Ba": "10 Ag (4 at 3.46, 2 at 3.61 and 4 at 3.67 Å) and 6 Ga (4 at 3.52 and 2 at 3.61 Å)", "Ag1 and Ag2": "8 Ag (4 at 2.80 and 4 at 3.23 Å) and 4 Ba at 3.67 Å [distorted cuboctahedron]", "Ag3": "8 Ga (4 at 2.68 and 4 at 3.23 Å) and 4 Ba at 3.61 Å [distorted cuboctahedron]", "Ag4": "1 Ga at 2.66 Å, 4 Ag at 2.80 Å and 4 Ba at 3.46 Å", "Ga1": "4 Ga at 2.68 Å, 4 Ag at 3.23 Å and 4 Ba at 3.61 Å [distorted cuboctahedron]", "Ga2": "3 Ag (1 at 2.66 and 2 at 2.68 Å), 2 Ga at 2.68 Å and 4 Ba at 3.52 Å"}, "lowest_mixture_of_other_formulas": [{"formula": "BaAg5", "space_group": "P6/mmm", "share_of_atoms": 0.514, "formation_energy_eV_per_atom": -0.164, "structure_is_from": "the Materials Project"}, {"formula": "BaAgGa3", "space_group": "Cmcm", "share_of_atoms": 0.357, "formation_energy_eV_per_atom": -0.433, "structure_is_by_analogy": true}, {"formula": "BaGa2", "space_group": "P6/mmm", "share_of_atoms": 0.129, "formation_energy_eV_per_atom": -0.577, "structure_is_from": "the Materials Project"}], "energy_above_that_mixture_meV_per_atom": 24}, "notes_on_the_results": {"notes": ["The relaxed crystal is itself among the listed phases, one from Alexandria.", "No lower state came from starting with parallel spins."]}, "run_times": {"relaxation_and_ground_state": ["The learned potential PET-MAD, first guess at the structure, which DFT may not use (10 atoms): 12 s on 4 vCPUs (AMD EPYC).", "r²SCAN single point, 5 runs (10 atoms): from 10 s (128 k-points, light settings) to 25 s (36 k-points, spin-polarised) on 4 vCPUs (AMD EPYC), summing to 90 s.", "r²SCAN relaxation (10 atoms, 192 k-points, 4 steps): 9 s on 16 vCPUs (AMD EPYC).", "r²SCAN single point with band energies (10 atoms, 196 k-points, bands at 93 k-points): 17 s on 16 vCPUs (AMD EPYC).", "Together these used 14 vCPU-minutes."]}}